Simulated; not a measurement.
{"formula": "Cs2NaCaF6", "space_group": "Fm-3m", "property": "optical response and colour of a metal", "method": {"name": "r²SCAN", "program": "dft", "known_error": "In our tests on 21 metals, its reflectance near 633 nm missed the measured one by 4 percentage points in the median, but by 19 to 28 in copper, TiN and AuAl₂, and in an earlier test by 38 in VN."}, "notes": ["The spectrum is that of independent particles, without local fields or spin–orbit coupling. The free electrons' damping isn't calculated, but taken as 0.1 eV. The transitions between bands are smeared by 0.1 eV, and their lifetimes, which would smooth peaks and dips, are left out.", "A reflectance is a flat surface's at normal incidence, and the colour is that of its mirror reflection in daylight. They and ε are means over polarisations. The film is free-standing and has that mean ε, and the sunlight is AM1.5G. The sphere is far smaller than the wavelength, and a value for a range is a mean over photon energy.", "These are the figures of the magnetic order that is given, and can change much with that order. The plasma energy and colour can be far off if the moments are false.", "The lowest plasmon is taken as the first energy at which ε₁ rises through zero with an ε₂ under 2, or under 5 if that zero is sharp. The strongest peak of energy loss can lie far higher.", "The remaining notes are on the crystal's structure and ground state.", "r²SCAN can give a metal moments that are too large, or that the real one lacks, and can choose the wrong order."], "caution": "The crystal's structure or ground state is in some doubt; see the notes after the results.", "structure": {"cell": {"a": 9.03}, "sites": [["Cs", "8c", 0.25, 0.25, 0.25], ["Na", "4a", 0, 0, 0], ["Ca", "4b", 0.5, 0.5, 0.5], ["F", "24e", 0.2525, 0, 0]], "relaxed_in": "r²SCAN", "starting_structure": "a calculated one from the Alexandria database"}, "values": {"unscreened_plasma_energy_of_free_electrons_eV": 0.94, "lowest_plasmon_eV": 1.04, "interband_onset_eV": null, "width_of_clear_window_above_plasmon_eV": 8.78, "reflectance_percent": {"450 nm": 3, "550 nm": 2, "633 nm": 2, "650 nm": 2}, "permittivity_at_633_nm": {"ε1": 1.7, "ε2": 0.01}, "interband_ε2": {"0.5 eV": 2.9, "0.75 eV": 0.5, "1 eV": 0.42, "1.25 eV": 0.03, "1.5 eV": 0.01, "2 eV": 0.0, "3 eV": 0.0, "5 eV": 0.0}, "colour_CIELAB": {"L*": 17, "a*": -2, "b*": -5, "C*": 5}, "sunlight_absorbed_by_an_opaque_piece_percent": 90, "daylight_through_a_10_nm_film_percent": 100, "absorption_of_a_small_sphere_in_water_um2_per_um3": {"400 to 700 nm": 0.06, "700 to 1350 nm": 1.2}, "mean_interband_ε2_from_800_to_2500_nm": 0.51}, "ground_state": {"method": "r²SCAN", "program": "dft", "energy_above_hull_meV_per_atom": 75, "magnetic_order": "ferromagnetic", "kind_of_order_is_decided_in_this_method": false}, "notes_on_the_results": {"notes": ["With the transitions between bands, the lowest plasmon lies at 1.04 eV, where the mean ε₁ rises through zero and ε₂, with the free electrons' part, is 0.35.", "Up to 8 eV, the mean ε₂ of the transitions between bands has a local peak of 0.18 at 4.4 eV. It is already over 1 at 0.3 eV, the lowest energy that is looked at, so no onset is given. But it falls under 1 higher up. Counting only energies below 5 eV, it stays there longest from 0.65 eV, and that stretch ends at 9.81 eV. It stays under 1 from the plasmon up to 9.81 eV, which is a clear window of 8.78 eV.", "Between 0.5 and 5 eV, a small sphere of it in water absorbs with its most prominent peak at 0.64 eV, where its cross-section for each volume is 43 μm² per μm³ and ε is −3.0 + 1.3i. The sphere's plasmon needs ε₁ near −3.5 and a small ε₂.", "The remaining notes are on the crystal's structure and ground state.", "The magnetic order is undecided, since the lowest states are too close to rank with confidence.", "The crystal's carriers and moments are those of holes in its anions' p bands. A functional without exact exchange spreads such holes too far, and so can a hybrid on the same symmetric structure. A real crystal would probably trap them, on single anions or in bonds between two, and not be a magnetic metal."]}, "run_times": {"this_property": ["r²SCAN single point with independent-particle optics (10 atoms, 8×8×8 k-mesh, 99 bands, k·p interpolation between the k-points, spin-polarised): 2.1 min on 4 vCPUs (Intel Xeon)."]}}